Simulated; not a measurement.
{"formula": "CrTiTe4", "space_group": "P2/m", "property": "orbital make-up of the electronic states", "method": {"name": "r²SCAN+rVV10, with Löwdin's projections of the states", "program": "our DFT code", "known_error": "In our tests on 61 crystals, our DFT code and VASP agreed within 0.05 eV on a centre and 1 point on a share nine times in ten, but another choice of orbitals often changes a share by 10 to 60% of itself, and typically moves a centre by 0.1 eV, or by 0.3 for an early metal's d and 0.7 for a metal's p."}, "notes": ["Our DFT code projects the states on free atoms' orbitals, made orthogonal by Löwdin's method, and our own script averages over energy, so counts and shares are approximate.", "A shell's centre is the mean energy of the middle 80% of its filled states, over all its element's atoms, and its marks are the means around their 10% and 90% points. Its count includes its share of the bonds, so a formally empty shell has one too.", "Energies are from the Fermi level, and states are counted down to −17 eV. A shell may have gaps between its marks, so its centre is a mean and needn't be a level. Weight in a distant band can pull a mark far out, and the centre too.", "Densities of states are of both spins, and are converged to about 5%, except beside narrow peaks and in dips. Those at the Fermi level are averaged over about 0.1 eV, so beside a steep edge they take in its tail.", "The rest of the states lies in shells that aren't named, such as most elements' outer s, or in no orbital, as between the atoms. Most metals' empty p shells aren't projected on, so their neighbours' counts and shares take in part of that weight.", "These states are calculated without spin–orbit coupling, which would split Te 5p.", "The remaining notes are on the crystal's structure and ground state.", "r²SCAN+rVV10 can give a metal moments that are too large, or that the real one lacks, and can choose the wrong order."], "structure": {"cell": {"a": 6.434, "b": 3.76, "c": 7.141, "beta": 107.63}, "sites": [["Cr", "1a", 0, 0, 0], ["Ti", "1e", 0.5, 0.5, 0], ["Te", "2m", 0.2465, 0, 0.7496], ["Te", "2n", 0.2438, 0.5, 0.2459]], "relaxed_in": "r²SCAN+rVV10", "starting_structure": "a calculated one from the Alexandria database"}, "values": {"filled_shells": {"Cr 3d": {"electrons_per_atom": 4.9, "centre_eV": -1.88, "lower_mark_eV": -4.0, "upper_mark_eV": -0.7}, "Ti 3d": {"electrons_per_atom": 2.8, "centre_eV": -2.11, "lower_mark_eV": -5.6, "upper_mark_eV": -0.7}, "Te 5s": {"electrons_per_atom": 1.8, "centre_eV": -10.85, "lower_mark_eV": -11.7, "upper_mark_eV": -7.9}, "Te 5p": {"electrons_per_atom": 4.3, "centre_eV": -2.45, "lower_mark_eV": -4.3, "upper_mark_eV": -0.7}}, "states_at_the_fermi_level_per_eV_per_atom": 0.34, "mean_states_per_eV_per_atom_in_ranges_from_the_fermi_level": {"−1.5 to 0 eV": 0.87, "−0.3 to 0 eV": 0.47, "0 to 0.3 eV": 0.27, "0 to 1.5 eV": 0.54}, "shares_at_the_fermi_level_percent": {"Te 5p": 66, "Ti 3d": 19, "Cr 3d": 11, "Te 5s": 1, "the rest": 3}, "states_at_the_fermi_level_per_eV_per_atom_of_its_element": {"Cr 3d": 0.22, "Ti 3d": 0.39, "Te 5s": 0.005, "Te 5p": 0.34}}, "ground_state": {"method": "r²SCAN+rVV10", "program": "our DFT code", "energy_above_hull_meV_per_atom": 23, "magnetic_order": "antiferromagnetic"}, "repeats": [{"of": "the analysis of the shells", "report": ["Our own script projected VASP's r²SCAN+rVV10 states of our DFT code's structure on free atoms' orbitals, made orthogonal by Löwdin's method, so counts and shares are approximate.", "Filled states per atom, of the shells that this analysis covers, with their centre, and in brackets their mean energies around the 10% and the 90% mark: Cr 3d, 4.9 electrons at −1.88 eV (−4.03 to −0.74); Ti 3d, 2.8 electrons at −2.11 eV (−5.58 to −0.72); Te 5s, 1.8 electrons at −10.85 eV (−11.74 to −7.85); Te 5p, 4.3 electrons at −2.45 eV (−4.31 to −0.72).", "Energies are from the Fermi level, and states are counted down to −17 eV. A shell may have gaps between its marks, and a little weight in a distant band can pull either one far out."]}, {"of": "the analysis of the Fermi level", "report": ["Our own script projected VASP's r²SCAN+rVV10 states of our DFT code's structure on free atoms' orbitals, made orthogonal by Löwdin's method, so counts and shares are approximate.", "States at the Fermi level, per eV and per atom of each element: Cr 3d 0.215, Ti 3d 0.383, Te 5s 0.005 and Te 5p 0.335. So the states there are 11% Cr 3d, 19% Ti 3d, 1% Te 5s, 66% Te 5p and 3% in other orbitals.", "All the states, of both spins, per eV and atom: 0.336 at the Fermi level. Below it they average 0.465 over 0.3 eV and 0.864 over 1.5 eV, and above it 0.268 and 0.533.", "Within 1.5 eV of the Fermi level, and averaged over about 0.1 eV, that density is highest (1.51) at the lower end of that range. It is lowest (0.17) at +0.60 eV."]}], "notes_on_the_results": {"notes": ["Within 1.5 eV of the Fermi level the density of states, per eV and atom and averaged over about 0.1 eV, is highest (1.50) at the lower end of that range. Within 1.5 eV of the Fermi level it is lowest (0.17) at +0.60 eV.", "The remaining notes are on the crystal's structure and ground state.", "Another structure of this formula, one from Alexandria in space group C2/m, lies 9 meV per atom below the crystal."]}, "run_times": {"this_property": ["Our DFT code, r²SCAN+rVV10 single point with density of states (12 atoms, 150 k-points, 1,080-point k-mesh for the density of states, spin-polarised): 88 s on 16 vCPUs (AMD EPYC)."]}}